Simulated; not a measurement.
{"formula": "Cs3Er2Br9", "space_group": "R-3c", "property": "band gap", "method": {"name": "HSE06, without phonons or spin–orbit coupling", "program": "our DFT code", "known_error": "In our tests on ten ionic halides to which it gave 4 to 6 eV, HSE06 was 1.1 to 2.6 eV narrower than the measured band gap."}, "notes": ["Real 4f levels can lie within the gap, and absorb light below it.", "The remaining notes are on the crystal's structure and ground state.", "Er is calculated as trivalent, with its 4f electrons held in the core, so their moment and levels are left out. Its PAW file is pslibrary's, regenerated with an added f projector that was set by agreement with VASP."], "caution": "The crystal's structure or ground state is in some doubt; see the notes after the results.", "values": {"band_gap_eV": 5.26, "gap_type": "direct", "valence_top_at": "Γ", "conduction_bottom_at": "Γ", "least_direct_gap_eV": 5.26}, "structure": {"cell": {"a": 13.442, "c": 19.081}, "sites": [["Cs", "18e", 0.3384, 0, 0.25], ["Er", "12c", 0, 0, 0.1501], ["Br", "18e", 0.8413, 0, 0.25], ["Br", "36f", 0.0058, 0.1786, 0.415]], "relaxed_in": "r²SCAN+rVV10", "starting_structure": "a measured one from the Crystallography Open Database"}, "ground_state": {"method": "r²SCAN+rVV10", "program": "our DFT code", "energy_above_hull_meV_per_atom": 0, "band_gap_eV": 4.54, "magnetic_order_without_4f_moments": "none"}, "notes_on_the_results": {"notes": ["The remaining notes are on the crystal's structure and ground state.", "Learned potentials relaxed some other structures of this formula and put them higher, and DFT didn't calculate them, so one may still be lower."]}, "run_times": {"this_property": ["Our DFT code, HSE06 single point with band energies (28 atoms, 9 k-points, bands at 3 k-points): 2.8 min on 32 vCPUs (AMD EPYC)."]}}